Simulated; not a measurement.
{"formula": "BaSi2O5", "space_group": "Pnma", "property": "point defect", "of": {"defect": "Si vacancy"}, "method": {"name": "r²SCAN supercell at one k-point, searched from several starting structures in PBEsol, corrected for its size, and set against HSE06's band edges", "program": "VASP 6.6.1, with our DFT code for the band edges and the permittivity, and pydefect 0.10.1 for the correction", "known_error": "This sort of defect wasn't checked systematically, but donors' levels deeper than 0.1 eV were 0.4 eV from measured ones on average, and anion vacancies' 0.6 eV; formation energies were 0.5 eV off for Schottky and Frenkel pairs, nearly all in halides, and a like calculation of neutral oxygen vacancies was 0.8 eV off."}, "notes": ["Charges from +2 to −4 were calculated, in a supercell of 128 atoms whose images lie 12.0 Å apart. There, at one mean-value k-point, away from Γ, VASP relaxed 66 defect structures with PBEsol, and then, with r²SCAN, the best at each charge that the defect held. A relaxation stops, often at its first step in the second functional, once it is predicted to gain under 4 meV more in the first or 8 meV in the second, and that gain is counted. One that runs out of steps may have up to 50 meV left. The size correction (after Kumagai and Oba) uses a static permittivity of 6.4 to 8.4 by axis.", "Each charge's spin was chosen at a k-point that splits degenerate levels, and in PBEsol unless another came close there, so a higher one may be the true one. Only the nearest neighbours are listed, so longer bonds may be left out.", "The remaining notes are on the crystal's structure and ground state.", "The gap in r²SCAN is typically 20 to 30% too narrow, by our tests."], "caution": "Some of these results are doubtful; see the notes after them.", "values": {"stable_charges": null, "transition_levels": null, "formation_energy_with_fermi_level_at_valence_band_top_eV": null, "formation_energy_with_fermi_level_in_mid_gap_eV": null}, "structure": {"cell": {"a": 13.56, "b": 7.699, "c": 4.632}, "sites": [["Ba", "4c", 0.0437, 0.25, 0.2155], ["Si", "8d", 0.1834, 0.5481, 0.6378], ["O", "4c", 0.3383, 0.25, 0.0446], ["O", "8d", 0.0865, 0.0374, 0.7618], ["O", "8d", 0.219, 0.0541, 0.3458]], "relaxed_in": "r²SCAN", "starting_structure": "a measured one from the Crystallography Open Database"}, "ground_state": {"method": "r²SCAN", "program": "our DFT code", "energy_above_hull_meV_per_atom": 0, "magnetic_order": "none"}, "notes_on_the_results": {"notes": ["The band edges are HSE06's, by our DFT code, 6.6 eV apart. Aligned by the mean electrostatic potential, HSE06's valence-band top lies 0.82 eV below r²SCAN's, and its conduction-band bottom 0.31 eV above r²SCAN's, whose gap is 5.47 eV with the supercell's settings. Unless it is said below, a deep level stays put while those edges move, so its depth changes by that edge's shift.", "The defect's levels aren't settled, since at a charge of −3 a run didn't finish or didn't settle.", "The study goes on without counting those runs of the defect, so none of the numbers below is settled. As the Fermi level rises through the gap, the defect's charge goes from +2 to +1, then 0, then −2, then −3, then −4. (+2/+1) lies 0.32 eV above the valence-band top and 6.28 eV below the conduction-band bottom. (+1/0) lies 1.79 eV above the valence-band top and 4.82 eV below the conduction-band bottom. (0/−2) lies 3.24 eV above the valence-band top and 3.36 eV below the conduction-band bottom. It takes more than one electron at once, but there the charge −1 lies 0.04 eV higher, so near that a negative U isn't shown. (−2/−3) lies 4.15 eV above the valence-band top and 2.46 eV below the conduction-band bottom. (−3/−4) lies 4.67 eV above the valence-band top and 1.93 eV below the conduction-band bottom.", "At a charge of −4, one O atom nearby moves 1.2 Å away from the site, and then has 3 Ba at 2.34 to 2.46 Å. At a charge of −3, with one unpaired electron and 94% of the atoms' spin on one O, its 4 nearest O (at first 1.58 to 1.64 Å away) move by 0.2 to 0.8 Å outwards. At a charge of −2, one O atom nearby moves 3.5 Å, into the empty site, and then has 1 O at 1.53 Å. At a charge of 0, one O atom nearby moves 2.5 Å, into the empty site, and then has 2 O at 1.43 to 1.48 Å. At a charge of +1, with one unpaired electron and 90% of the atoms' spin on two O, one O atom nearby moves 2.4 Å, into the empty site, and then has 2 O at 1.43 to 1.47 Å.", "Formation energy, not settled: 5.65 eV with the Fermi level in mid-gap (3.66 eV at the valence-band top and −5.34 eV at the conduction-band bottom), under the conditions of growth that favour the defect most, with a chemical potential, counted from the element at 0 K, of −6.99 eV for Si, in equilibrium with O₂ gas at 1000 K and 1 bar and solid Ba₂Si₃O₈ from the Materials Project. Under the conditions that favour it least, it costs 6.99 eV more. Where the energy is below zero, the defect would form until it had moved the Fermi level.", "At a charge of 0 the defect can capture an electron from the conduction-band bottom, which frees 3.32 eV. Its luminescence isn't settled, since its levels aren't, so these numbers are only for information. The atoms then rearrange, by 13.8 amu^½ Å in mass-weighted distance, and give 3.37 eV to phonons, which is more than that, so it gives off no light. Of that relaxation, 0.32 eV is the correction for the cell's size, mostly for the ions' polarisation beyond it. The motion and its forces are only those within the cell. An atom moves by 1.5 Å or more, so that distance is too long if a like site lies nearer. By the forces that set off that motion, the phonons' mean energy is 60 meV, and so the Huang–Rhys factor is 56. The two states' parabolas cross 0.00 eV up, which is the classical barrier to capture without light. Any error in HSE06's gap passes into these energies. This capture is at the level (0/−1), 3.28 eV above the valence-band top and 3.32 eV below the conduction-band bottom. That isn't among the levels above, since the state at a charge of −1 misses being stable by 0.04 eV where it comes nearest. In that state, with one unpaired electron and 83% of the atoms' spin on two O, one O atom nearby moves 1.9 Å, into the empty site, and then has 1 O at 1.42 Å.", "At a charge of −3 at least one starting structure didn't settle, or rearranged the whole cell, and is left out. At a charge of −2 or above, the vacancy's holes can bond the anions around it in many ways. So further starting structures brought those anions together, or moved one towards the empty site. The most promising new structures, if any, were also relaxed in r²SCAN, and count where it finds them clearly lower. A still lower one isn't ruled out. The spin isn't settled, since with no unpaired electrons the charge of +2 lies only about 0.12 eV higher than with two."]}, "run_times": {"this_property": ["Our DFT code, r²SCAN single point (32 atoms, 24 k-points): 16 s on 4 vCPUs (AMD EPYC).", "Our DFT code, HSE06 single point with band energies (32 atoms, 18 k-points, bands at 1 k-point): 2.4 min on 16 vCPUs (AMD EPYC).", "Our DFT code, r²SCAN single point with band energies (32 atoms, 48 k-points, bands at 4 k-points): 11 s on 16 vCPUs (AMD EPYC).", "Our DFT code, r²SCAN DFPT Γ-point phonons, permittivity and Born charges with their ground state (32 atoms, 24 k-points, further k-points of its own for the field's response): 73 s on 16 vCPUs (AMD EPYC).", "pydefect, finite-size charge corrections, 59 runs: 2 to 4 s each on 4 vCPUs, summing to 2.5 min.", "Its runs, timed or not, include those on the perfect crystal, and any on an element, but not those behind its hull of competing phases."]}}